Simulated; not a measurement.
{"formula": "Er2S3", "space_group": "P2_1/m", "property": "relaxed structure and ground state", "method": {"name": "r²SCAN", "program": "our DFT code", "in_general": "The crystal is relaxed with density functional theory in our DFT code, a plane-wave PAW code, using r²SCAN, a meta-GGA functional, with spin. DFT starts from a learned potential's guess (PET-MAD or PET-OMat) where that lies near the starting structure, and from the starting structure too where the guess goes far. A few collinear magnetic orders are tried wherever a moment survives, and the relaxation keeps the starting symmetry unless such an order lowers it. All this is at 0 K, for perfectly ordered crystals, without zero-point energy, spin–orbit coupling, a Hubbard U or long-range dispersion forces.", "caveats": ["Holding 4f in the core leaves false steps in formation energy. Beyond La's own error against measurement, our sesquioxides in plain r²SCAN are bound too weakly by 0.4 eV for each Pr, 0.25 for Nd and 0.1 for Sm, and too strongly by up to 0.1 for Tb to Er and 0.2 for Tm.", "The steps are smaller in alloys. The energy above competing phases mostly cancels these steps. A frozen 4f shell overstates the lanthanides' contraction. In our r²SCAN tests against measured cells, insulators' volumes were typically 2% too large with Pr or Nd and 1 to 2% too small with Dy to Tm, against 0.5% too large with Y, La or Lu.", "Our PAW files hold the 4f electrons of Er in the core, as those of a trivalent ion, so its 4f moments and levels are left out unless a method treats that shell by name."]}, "notes": ["Er is calculated as trivalent, with its 4f electrons held in the core, so their moment and levels are left out. Its PAW file is pslibrary's, regenerated by Quantum ESPRESSO 7.5's atomic code with an added f projector that was set by agreement with VASP.", "Holding 4f in the core leaves false steps in formation energy. Beyond La's own error against measurement, our sesquioxides in plain r²SCAN are bound too weakly by 0.4 eV for each Pr, 0.25 for Nd and 0.1 for Sm, and too strongly by up to 0.1 for Tb to Er and 0.2 for Tm. Gd's and Lu's, with 4f in the valence, are 0.15 and 0.2 too weak on that scale. The steps are smaller in alloys. The energy above competing phases mostly cancels these steps. A frozen 4f shell overstates the lanthanides' contraction. In our r²SCAN tests against measured cells, insulators' volumes were typically 2% too large with Pr or Nd and 1 to 2% too small with Dy to Tm, against 0.5% too large with Y, La or Lu."], "structure": {"cell": {"a": 10.077, "b": 3.975, "c": 17.489, "beta": 98.64}, "sites": [["Er", "2e", 0.0131, 0.25, 0.1006], ["Er", "2e", 0.3112, 0.25, 0.4797], ["Er", "2e", 0.3124, 0.25, 0.7793], ["Er", "2e", 0.3758, 0.25, 0.0701], ["Er", "2e", 0.6699, 0.25, 0.7183], ["Er", "2e", 0.9515, 0.25, 0.3852], ["S", "2e", 0.1328, 0.25, 0.969], ["S", "2e", 0.1815, 0.25, 0.3187], ["S", "2e", 0.2309, 0.25, 0.6273], ["S", "2e", 0.4477, 0.25, 0.9247], ["S", "2e", 0.4928, 0.25, 0.2322], ["S", "2e", 0.5485, 0.25, 0.5759], ["S", "2e", 0.7898, 0.25, 0.8681], ["S", "2e", 0.8624, 0.25, 0.2174], ["S", "2e", 0.8844, 0.25, 0.5323]], "relaxed_in": "r²SCAN", "starting_structure": "a measured one from the Crystallography Open Database", "before_relaxation": {"space_group": "P2_1/m", "cell": {"a": 10.072, "b": 3.976, "c": 17.389, "beta": 98.66}, "sites": [["Er", "2e", 0.0132, 0.25, 0.1014], ["Er", "2e", 0.311, 0.25, 0.4794], ["Er", "2e", 0.313, 0.25, 0.7796], ["Er", "2e", 0.3755, 0.25, 0.07], ["Er", "2e", 0.6705, 0.25, 0.7188], ["Er", "2e", 0.9508, 0.25, 0.3849], ["S", "2e", 0.1331, 0.25, 0.9685], ["S", "2e", 0.1795, 0.25, 0.3171], ["S", "2e", 0.2321, 0.25, 0.6269], ["S", "2e", 0.4474, 0.25, 0.9244], ["S", "2e", 0.4925, 0.25, 0.2323], ["S", "2e", 0.5481, 0.25, 0.5762], ["S", "2e", 0.7892, 0.25, 0.8688], ["S", "2e", 0.863, 0.25, 0.2176], ["S", "2e", 0.8847, 0.25, 0.5335]]}}, "values": {"volume_Å3_per_atom": 23.08, "density_g_per_cm3": 6.2, "band_gap_eV": 1.81, "least_direct_gap_eV": 1.81, "magnetic_order_without_4f_moments": "none"}, "measured": ["Measured at an unlisted temperature: a = 10.072 Å, b = 3.976 Å, c = 17.389 Å and β = 98.66° (Journal of Alloys and Compounds 323, 91, 2001; COD 1526828). The relaxed volume is 0.6% larger. In the measured cell, the relaxed fractional coordinates put every atom within 0.04 Å of its measured place."], "notes_on_the_results": {"notes": ["Relaxed Er₂S₃: space group P2_1/m, 30 atoms in the primitive cell, 23.08 Å³ per atom, 6.20 g/cm³", "Neighbours: Er1 and Er3 have 6 S at 2.66 to 2.82 Å [ErS₆ octahedron, angles 77 to 108°]. Er2, Er4 and Er6 have 7 S at 2.66 to 2.94 Å. Er5 has 6 S at 2.60 to 2.80 Å [ErS₆ octahedron, angles 84 to 98°]. S1, S2 and S3 have 4 Er at 2.63 to 2.92 Å. S4 and S6 have 4 Er at 2.60 to 2.75 Å. S5 and S7 have 5 Er at 2.72 to 2.91 Å. S8 has 4 Er (2 at 2.66, 1 at 2.72 and 1 at 2.94 Å). S9 has 5 Er (1 at 2.76, 2 at 2.78 and 2 at 2.84 Å). The shortest Er–Er distance is 3.75 Å.", "Formation energy: −2.396 eV per atom, from hcp Er (space group P6_3/mmc; taken without spin, though weak 5d moments would lower it by about 20 meV per atom) and orthorhombic S₈ (space group Fddd).", "Magnetism: no moments survive from a start with parallel spins. Er's 4f moment is left out, since its 4f electrons are held in the core.", "Band gap (r²SCAN): 1.81 eV, direct, at Γ."]}, "run_times": {"this_calculation": ["The learned potential PET-OMat, first guess at the structure, which DFT may not use (30 atoms): 8 s on 4 vCPUs (Intel Xeon).", "Our DFT code, r²SCAN single point, 2 runs (30 atoms): 16 s (60 k-points) and 28 s (16 k-points, spin-polarised) on 16 vCPUs (AMD EPYC).", "Our DFT code, r²SCAN relaxation (30 atoms, 16 k-points, 6 steps): 23 s on 16 vCPUs (AMD EPYC).", "Our DFT code, r²SCAN single point with band energies, 2 runs (30 atoms, 16 k-points): 8 s (bands at 5 k-points) and 47 s (bands at 52 k-points) on 16 vCPUs.", "Together these used 33 vCPU-minutes."]}}